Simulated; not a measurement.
{"formula": "Ra2OsO4", "space_group": "I4/mmm", "property": "altermagnetism and spin splitting", "method": {"name": "r²SCAN", "program": "dft", "known_error": "Its classing of a given order agreed with a second analysis for all 137 antiferromagnets in our tests, so it is as sure as the calculated order and structure."}, "notes": ["These values belong to the calculated collinear order, which may well not be the real one, and another order would have others.", "In the calculated order, spins are opposed in half of the Os–Os pairs at 4.07 Å and in all at 5.76 Å. The real crystal's pattern can be another.", "The values leave out spin–orbit coupling.", "The remaining notes are on the crystal's structure and ground state.", "Nearly all the compounds of Ra from which the hull is built are copies of like elements' compounds, so a missing competing phase is likelier than usual.", "Without a U, r²SCAN can turn an insulating oxide or halide with moments into a metal.", "The magnetic orders were compared without spin–orbit coupling, which is strong on Os, and can change which is lowest.", "r²SCAN can give a metal moments that are too large, or that the real one lacks, and can choose the wrong order."], "caution": "The crystal's structure or ground state is in some doubt; see the notes after the results.", "values": {"is_altermagnet": false, "largest_spin_moment_within_a_sphere_μB": 0.83}, "structure": {"cell": {"a": 4.074, "c": 13.821}, "sites": [["Ra", "4e", 0, 0, 0.3554], ["Os", "2a", 0, 0, 0], ["O", "4c", 0, 0.5, 0], ["O", "4e", 0, 0, 0.1479]], "relaxed_in": "r²SCAN", "starting_structure": "a guess, made by putting other elements into another crystal's structure, with its cell estimated from like compounds, by learned potentials and a fit to DFT's volumes"}, "ground_state": {"method": "r²SCAN", "program": "dft", "energy_above_hull_meV_per_atom": 70, "magnetic_order": "antiferromagnetic", "kind_of_order_is_decided_in_this_method": false}, "notes_on_the_results": {"notes": ["It isn't an altermagnet, since a translation takes one spin's atoms to the other's, which makes the two spins' bands the same at every k-point. None of the orders that were searched is one.", "The remaining notes are on the crystal's structure and ground state.", "The magnetic order is undecided, since the states that were compared may fill their orbitals differently.", "In its magnetic order, a distortion strains the crystal by up to 0.7%, which is averaged out in the structure that is given.", "By the formula's charges, its Os has four 5d electrons, and in an octahedron spin–orbit coupling usually leaves such an ion with no moment (J = 0). So the real crystal may well have no moments on Os, and no order of them. In our tests K₂OsBr₆ and Ba₂YIrO₆ kept their moments even with the coupling, though both are really non-magnetic (Warzanowski et al., doi:10.1103/PhysRevB.108.125120, 2023; and Hammerath et al., arXiv:1707.06027, 2017)."]}}